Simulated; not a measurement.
{"formula": "CaB2O4", "space_group": "Cc", "property": "orbital make-up of the electronic states", "method": {"name": "r²SCAN, with Löwdin's projections of the states", "program": "our DFT code", "known_error": "In our tests on 61 crystals, our DFT code and VASP agreed within 0.05 eV on a centre and 1 point on a share nine times in ten, but another choice of orbitals often changes a share by 10 to 60% of itself, and typically moves a centre by 0.1 eV, or by 0.3 for an early metal's d and 0.7 for a metal's p."}, "notes": ["Our DFT code projects the states on free atoms' orbitals, made orthogonal by Löwdin's method, and our own script averages over energy, so counts and shares are approximate.", "A shell's centre is the mean energy of the middle 80% of its filled states, over all its element's atoms, and its marks are the means around their 10% and 90% points. Its count includes its share of the bonds, so a formally empty shell has one too.", "What a shell has below the lowest energy that is counted, as in the 2s bands of N, O and F, is left out, so its count can be short.", "Energies are from the valence-band top, and states are counted down to −12 eV. A shell may have gaps between its marks, so its centre is a mean and needn't be a level. Weight in a distant band can pull a mark far out, and the centre too.", "The shares of the highest filled and the lowest empty state are means over any states that are degenerate with them. Those within 0.3 eV can differ, since a flatter band nearby can outweigh that state.", "The rest of the states lies in shells that aren't named, such as most elements' outer s, or in no orbital, as between the atoms. Most metals' empty p shells aren't projected on, so their neighbours' counts and shares take in part of that weight.", "The empty d shell of Ca is projected on for the shares, and not for the counts.", "The d shell of Ca is wide enough to take in part of the neighbours' states, so its weight in the filled states can be too high.", "The remaining notes are on the crystal's structure and ground state.", "The gap in r²SCAN is typically 20 to 30% too narrow, by our tests."], "caution": "The crystal's structure or ground state is in some doubt; see the notes after the results.", "structure": {"cell": {"a": 5.143, "b": 11.833, "c": 4.766, "beta": 106.95}, "sites": [["Ca", "4a", 0, 0.1532, 0], ["B", "4a", 0.0752, 0.4795, 0.9077], ["B", "4a", 0.2886, 0.1348, 0.5936], ["O", "4a", 0.086, 0.209, 0.5276], ["O", "4a", 0.2381, 0.4904, 0.7063], ["O", "4a", 0.3321, 0.0576, 0.8182], ["O", "4a", 0.4611, 0.1344, 0.4152]], "relaxed_in": "r²SCAN", "starting_structure": "a calculated one from the Open Quantum Materials Database"}, "values": {"filled_shells": {"B 2p": {"electrons_per_atom": 1.1, "centre_eV": -4.97, "lower_mark_eV": -7.3, "upper_mark_eV": -2.2}, "O 2p": {"electrons_per_atom": 5.0, "centre_eV": -2.74, "lower_mark_eV": -6.8, "upper_mark_eV": -0.4}}, "shares_within_0.3_eV_of_the_valence_band_top_percent": {"O 2p": 95, "Ca 3d": 2, "B 2p": 1, "the rest": 2}, "shares_within_0.3_eV_of_the_conduction_band_bottom_percent": {"Ca 3d": 82, "O 2p": 5, "B 2p": 4, "the rest": 10}, "shares_of_the_highest_filled_state_percent": {"O 2p": 97, "Ca 3d": 2, "the rest": 1}, "shares_of_the_lowest_empty_state_percent": {"Ca 3d": 84, "B 2p": 6, "O 2p": 4, "the rest": 5}}, "ground_state": {"method": "r²SCAN", "program": "our DFT code", "energy_above_hull_meV_per_atom": 94, "magnetic_order": "none"}, "notes_on_the_results": {"notes": ["The remaining notes are on the crystal's structure and ground state.", "The crystal lies 94 meV per atom above another structure of this formula, a measured one (COD 9009534) in space group Pccn."]}, "run_times": {"this_property": ["Our DFT code, r²SCAN single point with density of states, 2 runs (14 atoms, 6×6×6 k-mesh, 12×12×12 k-mesh for the density of states): 50 to 63 s each on 16 vCPUs (Intel Xeon).", "Of these, the runs added for the analysis of the shells (methods run: r²SCAN) used 13 vCPU-minutes.", "Of these, the runs added for the analysis of the band edges (methods run: r²SCAN) used 17 vCPU-minutes.", "A calculation may also rest on runs that weren't added for it."]}}